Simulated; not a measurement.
{"material": "amorphous SiO₂/largely crystalline HfO₂ with an oxide layer of 50% Gd and 50% P", "family": "dipole layers between amorphous silica and largely crystalline hafnia", "design": {"dopant": "P", "codopant": "Gd", "share": 50}, "added_cations_1e14_per_cm2": {"Gd": 3.63, "P": 3.63}, "method": "Learned potentials made this structure. NEP89 quenched the two films, and PET-MAD relaxed them, and then, with every mass set to 25 u, melted the middle of the stack at 5000 K, held it at 3200 K for 4.5 ps, cooled it to 1400 K in 9 ps and then to 100 K, and relaxed it. r²SCAN in VASP at 420 eV (PAW, Γ point, dipole correction) then relaxed it for up to 12 steps, towards 0.12 eV/Å. Atoms tagged 0 stayed where the potentials put them, and those tagged 2 moved as one body. A threshold shift is the vacuum step of a blank, which is the same stack with a layer of HfO₂, less this stack's. The learned potential is poor for open 4f shells, so it melted Y in place of Gd, and only the DFT relaxation tells the two apart. There Gd is trivalent, with its 4f electrons held in the core, so their levels are left out of the gap. In trials with P alone, no chain of bonds joined the silica to the hafnia in 3 of 16 cells. The shift of such a cell is that of two separate faces with the oxide between them, and not of a bonded gate stack. Our DFT code has no PAW file of Eu, Gd or Yb with 4f in the core, so VASP calculated these cells. The undoped ones are our DFT code's.", "check_against_measurements": "This method missed its check: for six elements, differences between mean shifts were 0.32 V off, where 0.25 was allowed and predicting no change gives 0.44. That supports a large change's direction, and not its size. The other quantities are unchecked. Measured with Gd alone, in other stacks: about −0.35 V from a cap of unknown dose, though +0.11 V without the gate's silicon overlayer (Caraveo-Frescas et al., Applied Physics Letters, 2012). No measured shift was compared for P.", "limits": "There is no silicon channel, gate metal or fixed charge, and the layer was put at the interface by hand. The potentials have no explicit long-range electrostatics. PET-MAD's energies favour large dipoles more than r²SCAN's do, so it probably exaggerates differences between layers. The slab's free faces can set its gap. The melt's height is fixed by an assumed volume for each oxide, which the added thickness mostly repeats.", "note": "This is one small glass. Its step scatters from glass to glass by 0.6 to 1.2 V, depending on the layer, so only the mean of many is a prediction. A state's shares are of its weight inside VASP's PAW spheres, and another division would give other shares.", "zero_of_the_shifts": "The blank only adds HfO₂ to HfO₂, which should shift nothing, yet its vacuum step lies 0.26 ± 0.05 V from that of the stack with no layer, for an unknown cause. So the zero of these shifts is unsure by about that much, and those from the blank were mostly more negative than the measured ones.", "threshold_shift_of_all_cells_V": {"mean": -0.364, "standard_error": 0.089, "cells": 127, "mean_from_the_stack_with_no_layer": -0.092}, "r2SCAN": {"vacuum_step_hafnia_less_silica_eV": 0.393, "slab_gap_eV": 3.757, "highest_filled_state_shares": {"Si": 0.0, "O": 0.93, "Hf": 0.07, "P": 0.0, "Gd": 0.0}, "lowest_empty_state_shares": {"Si": 0.38, "O": 0.58, "Hf": 0.0, "P": 0.0, "Gd": 0.04}, "threshold_shift_V": -1.866, "largest_force_left_eV_per_angstrom": 0.229, "dopants": {"Gd": {"effective_coordination_number": 5.22, "oxygen_bond_angstrom": 2.278, "share_of_its_oxygens_on_Si": 0.05, "share_of_its_oxygens_on_Hf": 0.58}, "P": {"effective_coordination_number": 3.96, "oxygen_bond_angstrom": 1.535, "share_of_its_oxygens_on_Si": 0.19, "share_of_its_oxygens_on_Hf": 0.38}}, "Si_O_Si_bridges": 46, "oxygens_on_one_Si": 4, "O_O_bonds": 0}, "structure_from_the_learned_potentials": {"cell_angstrom": [10.5, 10.5, 30.0], "elements": "Si Si O O O O O Si O O Si O O O Si O O O Si O O Si Si O O O O Si O O O O Si O Si O Si O Si O O O O O Si O Si Si Si O O Si Si O O O O O O Si O O O O O Si O Si Si O Si O O O O Hf O Hf Hf Hf O O O O O O Hf Hf Hf O O O Hf Hf Hf O O O O O Hf O O O O Hf Hf O O Hf O Hf O O O Hf Hf O O O Hf Hf O O Hf O Hf Hf O Hf O Hf O O O O O O O O O O O O O P O O P O Gd Gd O Gd O O O O O P P O O Gd O O O O", "tags": "000111010100000011001001000110110001111011011111100000000101101100010110222122122112112112122112112122221111222212121212121111222122111111112222111111111111111111111111", "positions_angstrom": [[7.484, 8.54, 6.335], [7.099, 0.85, 6.324], [1.597, 6.34, 5.992], [5.295, 0.471, 12.069], [5.038, 4.312, 12.333], [8.096, 0.273, 11.752], [4.735, 9.194, 9.001], [1.729, 9.06, 11.758], [6.748, 2.186, 5.457], [10.103, 1.85, 11.366], [2.865, 2.581, 6.46], [6.34, 3.605, 7.568], [8.898, 7.745, 6.382], [1.711, 3.65, 6.023], [1.023, 4.974, 6.634], [5.766, 0.5, 7.223], [2.472, 4.997, 12.648], [10.244, 5.672, 16.079], [5.43, 6.338, 6.098], [4.28, 2.982, 5.82], [6.63, 2.512, 11.183], [6.027, 9.98, 8.474], [9.657, 0.68, 8.154], [8.061, 5.214, 14.801], [5.428, 6.012, 7.714], [2.886, 7.628, 7.949], [1.308, 4.886, 8.236], [3.602, 3.874, 12.988], [1.008, 6.193, 10.786], [9.919, 5.189, 6.442], [6.562, 0.328, 9.722], [0.029, 5.598, 13.402], [6.574, 5.019, 8.35], [10.076, 2.051, 8.948], [5.82, 3.424, 6.027], [1.682, 3.049, 10.275], [6.666, 0.884, 11.227], [3.309, 2.318, 12.543], [1.266, 6.088, 12.416], [6.456, 7.503, 5.669], [3.346, 1.036, 10.328], [9.97, 4.411, 9.99], [7.07, 8.876, 7.883], [1.644, 7.696, 12.672], [5.648, 3.783, 10.906], [6.454, 4.832, 9.961], [9.625, 5.023, 14.693], [3.713, 0.876, 11.906], [9.608, 0.291, 11.086], [3.097, 2.569, 8.059], [2.08, 8.963, 5.863], [1.762, 10.338, 6.694], [2.645, 7.499, 6.345], [8.332, 1.097, 7.343], [2.472, 10.2, 8.137], [7.482, 9.965, 5.523], [10.321, 6.966, 8.393], [2.429, 8.76, 10.33], [4.007, 6.961, 5.655], [0.401, 5.662, 9.375], [2.812, 10.115, 12.564], [2.395, 1.121, 5.939], [9.485, 10.273, 9.516], [4.316, 3.429, 10.072], [0.201, 0.15, 7.023], [9.241, 6.435, 7.272], [7.943, 5.784, 7.963], [0.069, 2.897, 10.186], [3.154, 8.936, 8.871], [0.264, 9.793, 11.718], [3.071, 2.512, 9.647], [5.884, 4.93, 5.371], [5.721, 4.271, 22.613], [5.723, 7.771, 22.606], [8.248, 0.778, 22.807], [0.522, 7.629, 20.458], [8.245, 7.776, 22.804], [4.464, 0.771, 24.19], [5.496, 0.803, 20.403], [9.714, 4.274, 24.202], [2.994, 7.768, 22.797], [3.003, 2.78, 16.839], [1.798, 5.957, 20.802], [0.474, 0.784, 22.609], [1.881, 4.13, 18.927], [7.537, 6.614, 17.689], [4.466, 4.269, 24.196], [8.264, 2.595, 19.3], [3.71, 9.407, 18.579], [5.754, 2.523, 24.57], [6.935, 1.081, 18.782], [0.47, 4.271, 22.619], [9.714, 7.774, 24.191], [8.412, 6.017, 19.457], [0.425, 4.254, 20.475], [3.315, 2.517, 24.625], [1.038, 9.516, 20.972], [9.5, 0.478, 19.11], [0.506, 9.526, 24.553], [10.249, 1.307, 16.103], [1.882, 9.522, 23.086], [0.472, 7.77, 22.608], [2.998, 0.774, 22.8], [3.315, 9.519, 24.611], [9.822, 5.961, 20.922], [0.466, 0.893, 20.541], [5.701, 4.336, 20.482], [6.91, 4.165, 18.823], [8.564, 6.029, 24.624], [9.718, 0.775, 24.194], [5.725, 0.781, 22.611], [1.878, 2.521, 23.099], [2.508, 9.747, 16.826], [5.754, 9.522, 24.558], [4.45, 2.647, 20.202], [7.13, 6.024, 23.095], [2.946, 2.308, 18.883], [8.246, 4.274, 22.816], [4.449, 5.553, 19.644], [3.316, 6.024, 24.621], [6.501, 8.197, 16.926], [7.133, 9.526, 23.094], [9.703, 2.512, 20.725], [9.077, 8.129, 19.732], [7.902, 9.662, 19.222], [6.968, 2.562, 20.926], [4.463, 7.769, 24.185], [1.878, 6.018, 23.098], [8.567, 9.525, 24.622], [2.764, 5.975, 18.821], [0.504, 6.026, 24.57], [7.13, 2.525, 23.101], [7.051, 5.846, 20.91], [9.423, 4.286, 19.05], [7.0, 9.935, 20.946], [5.886, 9.048, 18.637], [2.264, 7.969, 19.204], [4.336, 7.695, 17.298], [4.144, 5.316, 16.838], [1.754, 2.475, 20.886], [8.566, 2.524, 24.629], [5.754, 6.023, 24.562], [0.506, 2.521, 24.572], [2.994, 4.27, 22.813], [7.997, 1.528, 14.947], [0.436, 6.739, 16.979], [4.033, 1.274, 15.075], [0.049, 8.131, 16.528], [9.115, 2.236, 15.687], [1.912, 6.417, 16.941], [0.392, 10.177, 17.294], [3.553, 9.532, 15.03], [3.485, 7.224, 14.961], [6.8, 4.782, 16.556], [1.648, 0.781, 18.855], [5.794, 6.642, 15.633], [5.457, 2.949, 16.174], [5.578, 9.57, 15.709], [7.954, 9.589, 17.124], [4.001, 2.664, 15.707], [4.288, 6.641, 16.105], [3.989, 10.051, 20.435], [8.377, 2.83, 16.955], [6.426, 0.898, 16.57], [0.038, 6.509, 18.462], [9.851, 3.37, 14.862], [4.386, 0.864, 18.25], [3.675, 3.756, 14.616]]}, "structure_after_r2SCAN": {"cell_angstrom": [10.5, 10.5, 30.0], "elements": "Si Si O O O O O Si O O Si O O O Si O O O Si O O Si Si O O O O Si O O O O Si O Si O Si O Si O O O O O Si O Si Si Si O O Si Si O O O O O O Si O O O O O Si O Si Si O Si O O O O Hf O Hf Hf Hf O O O O O O Hf Hf Hf O O O Hf Hf Hf O O O O O Hf O O O O Hf Hf O O Hf O Hf O O O Hf Hf O O O Hf Hf O O Hf O Hf Hf O Hf O Hf O O O O O O O O O O O O O P O O P O Gd Gd O Gd O O O O O P P O O Gd O O O O", "tags": "000111010100000011001001000110110001111011011111100000000101101100010110222122122112112112122112112122221111222212121212121111222122111111112222111111111111111111111111", "positions_angstrom": [[7.484, 8.54, 6.335], [7.099, 0.85, 6.324], [1.597, 6.34, 5.992], [5.389, 0.514, 12.09], [5.31, 4.378, 12.272], [8.167, 0.276, 11.755], [4.735, 9.194, 9.001], [1.854, 9.189, 11.778], [6.748, 2.186, 5.457], [10.16, 1.873, 11.357], [2.865, 2.581, 6.46], [6.34, 3.605, 7.568], [8.898, 7.745, 6.382], [1.711, 3.65, 6.023], [1.023, 4.974, 6.634], [5.766, 0.5, 7.223], [2.796, 5.158, 12.442], [10.991, 5.976, 15.848], [5.43, 6.338, 6.098], [4.28, 2.982, 5.82], [6.72, 2.489, 11.048], [6.027, 9.98, 8.474], [9.657, 0.68, 8.154], [8.673, 5.372, 14.76], [5.428, 6.012, 7.714], [2.886, 7.628, 7.949], [1.308, 4.886, 8.236], [3.851, 4.026, 12.901], [1.205, 6.279, 10.66], [9.919, 5.189, 6.442], [6.611, 0.27, 9.726], [0.37, 5.715, 13.204], [6.574, 5.019, 8.35], [10.076, 2.051, 8.948], [5.82, 3.424, 6.027], [1.729, 3.056, 10.249], [6.751, 0.874, 11.209], [3.484, 2.474, 12.478], [1.569, 6.216, 12.26], [6.456, 7.503, 5.669], [3.484, 1.112, 10.304], [10.037, 4.449, 10.025], [7.07, 8.876, 7.883], [1.886, 7.793, 12.601], [5.775, 3.789, 10.845], [6.562, 4.864, 9.94], [10.222, 5.205, 14.617], [3.828, 1.002, 11.887], [9.682, 0.312, 11.103], [3.097, 2.569, 8.059], [2.08, 8.963, 5.863], [1.762, 10.338, 6.694], [2.645, 7.499, 6.345], [8.332, 1.097, 7.343], [2.472, 10.2, 8.137], [7.482, 9.965, 5.523], [10.321, 6.966, 8.393], [2.477, 8.85, 10.328], [4.007, 6.961, 5.655], [0.441, 5.692, 9.371], [2.911, 10.277, 12.533], [2.395, 1.121, 5.939], [9.536, 10.278, 9.526], [4.395, 3.511, 10.034], [0.201, 0.15, 7.023], [9.241, 6.435, 7.272], [7.943, 5.784, 7.963], [0.11, 2.914, 10.175], [3.154, 8.936, 8.871], [0.361, 9.85, 11.733], [3.144, 2.576, 9.643], [5.884, 4.93, 5.371], [6.608, 4.719, 22.343], [6.61, 8.22, 22.336], [9.135, 1.226, 22.537], [1.378, 8.074, 20.218], [9.132, 8.224, 22.534], [5.351, 1.22, 23.92], [6.329, 1.226, 20.227], [10.601, 4.722, 23.932], [3.881, 8.216, 22.527], [3.707, 3.151, 16.754], [2.646, 6.399, 20.531], [1.36, 1.232, 22.339], [2.692, 4.552, 18.73], [8.257, 7.014, 17.498], [5.352, 4.718, 23.926], [9.104, 2.977, 19.067], [4.546, 9.821, 18.365], [6.641, 2.972, 24.3], [7.729, 1.449, 18.627], [1.357, 4.72, 22.349], [10.601, 8.223, 23.921], [9.272, 6.474, 19.197], [1.235, 4.693, 20.23], [4.202, 2.966, 24.355], [1.878, 9.954, 20.694], [10.27, 0.894, 18.93], [1.393, 9.974, 24.283], [10.993, 1.441, 15.788], [2.769, 9.97, 22.816], [1.359, 8.218, 22.338], [3.885, 1.223, 22.53], [4.202, 9.968, 24.341], [10.678, 6.415, 20.65], [1.278, 1.323, 20.302], [6.547, 4.733, 20.228], [7.678, 4.45, 18.558], [9.451, 6.478, 24.354], [10.604, 1.224, 23.923], [6.612, 1.23, 22.341], [2.765, 2.97, 22.829], [3.289, 10.101, 16.678], [6.641, 9.971, 24.288], [5.301, 3.048, 20.015], [8.017, 6.472, 22.825], [3.743, 2.717, 18.755], [9.133, 4.723, 22.546], [5.29, 5.889, 19.281], [4.203, 6.473, 24.351], [7.304, 8.602, 16.67], [8.02, 9.974, 22.824], [10.56, 2.962, 20.465], [9.97, 8.584, 19.431], [8.696, 10.064, 18.992], [7.829, 2.998, 20.694], [5.35, 8.217, 23.915], [2.765, 6.467, 22.828], [9.454, 9.973, 24.352], [3.574, 6.376, 18.577], [1.392, 6.474, 24.3], [8.017, 2.974, 22.831], [7.903, 6.242, 20.616], [10.201, 4.717, 18.816], [7.824, 10.308, 20.713], [6.675, 9.456, 18.365], [3.089, 8.373, 18.939], [5.101, 8.058, 17.018], [4.992, 5.684, 16.457], [2.598, 2.896, 20.648], [9.453, 2.972, 24.359], [6.641, 6.471, 24.292], [1.393, 2.97, 24.302], [3.882, 4.719, 22.543], [8.706, 1.823, 14.745], [1.245, 7.052, 16.68], [4.516, 1.613, 14.882], [0.924, 8.423, 16.138], [9.863, 2.419, 15.508], [2.71, 6.677, 16.673], [1.143, 10.429, 17.162], [4.274, 9.865, 14.844], [4.262, 7.57, 14.661], [7.326, 5.138, 16.419], [2.428, 1.226, 18.632], [6.601, 7.114, 15.347], [6.054, 3.278, 15.809], [6.331, 9.987, 15.503], [8.774, 9.942, 16.905], [4.559, 2.983, 15.527], [5.096, 7.046, 15.797], [4.822, 10.476, 20.204], [9.195, 2.949, 16.828], [7.135, 1.313, 16.434], [0.847, 6.928, 18.167], [10.59, 3.602, 14.772], [5.173, 1.278, 18.027], [3.995, 4.032, 14.502]]}, "run_times": ["melt and quench of 2 cells with the learned potential PET-MAD, 64 runs (168 atoms): 2,026 to 5,715 s each on 4 vCPUs (AMD EPYC, Intel Xeon).", "r²SCAN relaxation in VASP, 127 runs (168 atoms): 1,042 to 12,945 s each on 16 vCPUs (AMD EPYC, Intel Xeon).", "HSE06 single point in VASP, 4 runs (168 atoms): 2,112 to 3,821 s each on 16 vCPUs (AMD EPYC)."]}